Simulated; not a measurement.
{"material": "amorphous SiO₂/largely crystalline HfO₂ with an oxide layer of 75% Ti and 25% C", "family": "dipole layers between amorphous silica and largely crystalline hafnia", "design": {"dopant": "Ti", "codopant": "C", "share": 25}, "added_cations_1e14_per_cm2": {"C": 1.81, "Ti": 5.44}, "method": "Learned potentials made this structure. NEP89 quenched the two films, and PET-MAD relaxed them, and then, with every mass set to 25 u, melted the middle of the stack at 5000 K, held it at 3200 K for 4.5 ps, cooled it to 1400 K in 9 ps and then to 100 K, and relaxed it. r²SCAN at 500 eV (PAW, Γ point, dipole correction) then relaxed it for up to 12 steps, towards 0.12 eV/Å. Atoms tagged 0 stayed where the potentials put them, and those tagged 2 moved as one body. The undoped stacks' and crystalline oxides' values were calculated beforehand in the DFT code, with the same PAW files. A threshold shift is the vacuum step of a blank, which is the same stack with a layer of HfO₂, less this stack's. In trials with C alone, no chain of bonds joined the silica to the hafnia in 12 of 16 cells. The shift of such a cell is that of two separate faces with the oxide between them, and not of a bonded gate stack. About half of the carbon was free CO₂.", "check_against_measurements": "This method missed its check: for six elements, differences between mean shifts were 0.32 V off, where 0.25 was allowed and predicting no change gives 0.44. That supports a large change's direction, and not its size. The other quantities are unchecked. No measured shift was compared for C. Measured with Ti alone, in other stacks: about +0.25 V for 1 nm of its oxide (Maeng et al., Applied Physics Letters 96, 082905, 2010).", "limits": "There is no silicon channel, gate metal or fixed charge, and the layer was put at the interface by hand. The potentials have no explicit long-range electrostatics. PET-MAD's energies favour large dipoles more than r²SCAN's do, so it probably exaggerates differences between layers. The slab's free faces can set its gap. The melt's height is fixed by an assumed volume for each oxide, which the added thickness mostly repeats.", "note": "This is one small glass. Its step scatters from glass to glass by 0.6 to 1.2 V, depending on the layer, so only the mean of many is a prediction. A state's shares are as the DFT code divides it among the atoms, and another division would give other shares.", "zero_of_the_shifts": "The blank only adds HfO₂ to HfO₂, which should shift nothing, yet its vacuum step lies 0.26 ± 0.05 V from that of the stack with no layer, for an unknown cause. So the zero of these shifts is unsure by about that much, and those from the blank were mostly more negative than the measured ones. This layer's mean shift is negative from the blank and positive from the stack with no layer, so the calculation doesn't show which way it moves a threshold.", "threshold_shift_of_all_cells_V": {"mean": -0.143, "standard_error": 0.059, "cells": 124, "mean_from_the_stack_with_no_layer": 0.131}, "r2SCAN": {"vacuum_step_hafnia_less_silica_eV": -0.405, "slab_gap_eV": 2.507, "highest_filled_state_shares": {"O": 0.95, "Si": 0.0, "Hf": 0.04, "Ti": 0.0, "C": 0.0}, "lowest_empty_state_shares": {"O": 0.2, "Si": 0.01, "Hf": 0.01, "Ti": 0.79, "C": 0.0}, "threshold_shift_V": -0.824, "largest_force_left_eV_per_angstrom": 0.431, "dopants": {"C": {"effective_coordination_number": 2.49, "oxygen_bond_angstrom": 1.221, "share_of_its_oxygens_on_Si": 0.0, "share_of_its_oxygens_on_Hf": 0.8}, "Ti": {"effective_coordination_number": 3.87, "oxygen_bond_angstrom": 1.844, "share_of_its_oxygens_on_Si": 0.17, "share_of_its_oxygens_on_Hf": 0.7}}, "Si_O_Si_bridges": 44, "oxygens_on_one_Si": 8, "O_O_bonds": 0}, "structure_from_the_learned_potentials": {"cell_angstrom": [10.5, 10.5, 29.0], "elements": "O Si O O Si Si O O O O O Si O Si O Si O O Si O O O O Si Si O Si O Si O Si O O O Si Si O O Si O O O Si O Si O Si Si Si O O O Si Si O O O Si O O O O O O O Si O O O O O O O O O Hf Hf O O O O O O O O Hf O O O O O O O Hf O O O O O O Hf Hf O O O O Hf O Hf Hf O O O Hf Hf O O O O Hf O O O Hf O Hf O O O Hf Hf Hf O Hf O Hf O Hf Hf Hf Hf O O Hf O Ti O O O O O Ti Ti O O O O Ti O O O C C Ti O Ti O O", "tags": "100000110010011000101101101111001010101110010001001100001110001000001010212211122222122112221212211112211111122111121221112122222222221111221111111111111111111111111111", "positions_angstrom": [[8.22, 9.549, 9.489], [5.124, 1.172, 6.105], [5.323, 3.706, 8.443], [8.865, 1.651, 5.808], [7.66, 2.62, 6.326], [10.136, 1.412, 6.778], [8.077, 0.886, 12.182], [3.644, 1.121, 10.0], [8.237, 4.099, 6.074], [4.528, 6.225, 8.449], [0.36, 7.039, 17.943], [8.641, 9.618, 7.934], [7.549, 8.554, 5.083], [2.448, 1.829, 13.014], [5.636, 1.558, 12.709], [0.167, 6.698, 8.469], [8.772, 8.165, 7.232], [3.753, 8.69, 8.91], [3.007, 10.198, 9.337], [9.89, 0.076, 7.656], [8.356, 5.548, 10.933], [3.157, 0.348, 13.203], [0.75, 8.021, 7.672], [9.145, 6.908, 11.158], [0.613, 0.223, 11.224], [2.434, 0.303, 7.968], [7.083, 8.868, 10.442], [8.068, 8.058, 11.473], [2.979, 2.632, 10.326], [3.408, 4.11, 9.802], [5.025, 7.752, 8.493], [9.002, 6.321, 5.264], [6.332, 1.758, 10.133], [10.246, 2.674, 7.806], [8.736, 4.06, 11.443], [6.013, 2.256, 8.639], [10.173, 0.923, 10.102], [3.163, 4.462, 7.045], [10.451, 2.389, 9.427], [3.126, 2.806, 11.92], [6.02, 9.722, 11.268], [3.552, 1.296, 5.724], [1.809, 5.321, 6.743], [1.04, 1.388, 12.286], [9.44, 5.14, 6.292], [1.423, 5.681, 8.296], [2.34, 0.419, 6.358], [9.441, 5.486, 13.721], [8.935, 7.883, 5.624], [7.305, 10.165, 7.21], [1.824, 9.891, 10.448], [9.673, 4.189, 12.774], [4.047, 4.688, 8.437], [1.264, 8.144, 6.123], [5.156, 1.198, 7.742], [0.493, 4.634, 6.023], [6.236, 7.814, 9.551], [6.838, 1.846, 11.678], [9.526, 3.424, 10.212], [9.471, 5.82, 7.77], [0.996, 1.225, 5.953], [10.416, 8.448, 5.22], [9.992, 6.728, 12.612], [2.024, 6.709, 5.877], [6.22, 2.295, 5.614], [6.49, 9.203, 6.162], [7.465, 2.416, 7.931], [5.609, 8.139, 7.017], [10.219, 7.151, 9.965], [2.268, 9.375, 5.836], [1.502, 2.594, 9.714], [5.518, 10.246, 5.427], [4.45, 5.04, 23.867], [5.327, 1.501, 20.153], [6.934, 10.289, 22.1], [8.409, 3.29, 23.486], [4.214, 6.342, 19.829], [0.726, 0.335, 15.466], [0.347, 5.185, 20.281], [1.684, 3.286, 22.101], [4.452, 8.538, 23.864], [6.931, 3.29, 22.104], [9.656, 3.298, 21.899], [4.452, 1.539, 23.864], [0.515, 3.845, 17.86], [5.819, 5.04, 22.394], [4.409, 10.291, 21.907], [2.516, 9.274, 16.668], [4.823, 3.861, 18.024], [1.684, 6.786, 22.103], [2.01, 1.534, 23.914], [9.704, 1.541, 23.853], [4.729, 10.183, 15.048], [0.571, 5.037, 22.386], [2.532, 2.416, 14.503], [7.264, 8.54, 23.915], [2.009, 5.034, 23.916], [5.585, 9.583, 17.971], [0.513, 8.644, 20.208], [8.295, 1.172, 19.067], [2.82, 0.352, 15.522], [0.574, 8.535, 22.383], [4.406, 6.792, 21.908], [5.681, 4.799, 20.286], [5.577, 8.548, 20.266], [3.02, 4.696, 19.982], [5.097, 10.226, 13.022], [7.897, 8.867, 16.995], [6.979, 8.1, 18.725], [0.574, 1.536, 22.383], [7.265, 1.538, 23.914], [10.372, 5.61, 15.0], [0.381, 1.558, 20.237], [9.703, 10.406, 19.785], [1.169, 3.39, 19.657], [2.01, 8.537, 23.914], [8.505, 8.718, 19.846], [6.933, 6.789, 22.104], [1.687, 10.287, 22.098], [0.779, 5.437, 16.787], [5.814, 7.299, 15.53], [9.603, 8.888, 14.677], [9.702, 5.042, 23.86], [6.809, 4.69, 18.488], [9.704, 8.538, 23.855], [8.41, 6.788, 23.487], [4.404, 3.295, 21.909], [9.657, 6.79, 21.899], [7.262, 5.039, 23.917], [3.155, 3.285, 23.493], [8.41, 10.288, 23.484], [5.821, 1.539, 22.392], [9.66, 10.29, 21.899], [3.156, 10.285, 23.49], [3.556, 1.65, 16.73], [6.172, 9.134, 15.997], [3.078, 10.037, 19.385], [9.86, 6.891, 19.765], [3.156, 6.785, 23.493], [5.822, 8.54, 22.392], [1.805, 8.807, 18.393], [2.828, 2.325, 19.331], [8.119, 6.278, 19.053], [3.853, 3.539, 16.212], [10.3, 9.659, 12.187], [8.505, 10.286, 13.594], [2.865, 7.265, 18.866], [7.357, 3.364, 11.831], [6.895, 9.534, 13.963], [7.038, 2.556, 17.854], [3.173, 6.147, 12.193], [0.355, 8.338, 13.432], [4.763, 10.242, 19.68], [8.613, 0.676, 15.141], [5.257, 4.348, 15.073], [7.435, 5.154, 16.646], [8.329, 3.415, 19.375], [9.806, 10.126, 16.148], [2.59, 5.033, 16.342], [1.93, 8.312, 13.866], [7.88, 5.746, 13.941], [7.9, 2.368, 18.758], [3.786, 7.071, 12.486], [4.275, 3.191, 19.786], [10.471, 10.008, 17.947], [6.532, 5.629, 15.231], [5.666, 6.545, 18.413], [4.476, 7.98, 12.737]]}, "structure_after_r2SCAN": {"cell_angstrom": [10.5, 10.5, 29.0], "elements": "O Si O O Si Si O O O O O Si O Si O Si O O Si O O O O Si Si O Si O Si O Si O O O Si Si O O Si O O O Si O Si O Si Si Si O O O Si Si O O O Si O O O O O O O Si O O O O O O O O O Hf Hf O O O O O O O O Hf O O O O O O O Hf O O O O O O Hf Hf O O O O Hf O Hf Hf O O O Hf Hf O O O O Hf O O O Hf O Hf O O O Hf Hf Hf O Hf O Hf O Hf Hf Hf Hf O O Hf O Ti O O O O O Ti Ti O O O O Ti O O O C C Ti O Ti O O", "tags": "100000110010011000101101101111001010101110010001001100001110001000001010212211122222122112221212211112211111122111121221112122222222221111221111111111111111111111111111", "positions_angstrom": [[8.256, 9.519, 9.49], [5.124, 1.172, 6.105], [5.323, 3.706, 8.443], [8.865, 1.651, 5.808], [7.66, 2.62, 6.326], [10.136, 1.412, 6.778], [8.119, 0.851, 12.117], [3.586, 1.156, 9.977], [8.237, 4.099, 6.074], [4.528, 6.225, 8.449], [0.502, 6.574, 17.798], [8.641, 9.618, 7.934], [7.549, 8.554, 5.083], [2.501, 1.778, 13.0], [5.684, 1.438, 12.738], [0.167, 6.698, 8.469], [8.772, 8.165, 7.232], [3.753, 8.69, 8.91], [3.015, 10.198, 9.334], [9.89, 0.076, 7.656], [8.385, 5.478, 10.882], [3.249, 0.316, 13.116], [0.75, 8.021, 7.672], [9.166, 6.833, 11.148], [0.658, 0.163, 11.207], [2.434, 0.303, 7.968], [7.125, 8.797, 10.411], [8.082, 7.976, 11.455], [2.938, 2.666, 10.34], [3.409, 4.128, 9.805], [5.025, 7.752, 8.493], [9.002, 6.321, 5.264], [6.317, 1.762, 10.14], [10.246, 2.674, 7.806], [8.703, 3.978, 11.403], [6.013, 2.256, 8.639], [10.27, 0.864, 10.053], [3.163, 4.462, 7.045], [10.435, 2.359, 9.426], [3.135, 2.806, 11.927], [6.036, 9.657, 11.186], [3.552, 1.296, 5.724], [1.809, 5.321, 6.743], [1.094, 1.3, 12.282], [9.44, 5.14, 6.292], [1.423, 5.681, 8.296], [2.34, 0.419, 6.358], [9.585, 5.318, 13.626], [8.935, 7.883, 5.624], [7.305, 10.165, 7.21], [1.87, 9.825, 10.45], [9.793, 4.061, 12.617], [4.047, 4.688, 8.437], [1.264, 8.144, 6.123], [5.156, 1.198, 7.742], [0.493, 4.634, 6.023], [6.279, 7.765, 9.499], [6.851, 1.802, 11.692], [9.335, 3.258, 10.134], [9.471, 5.82, 7.77], [0.996, 1.225, 5.953], [10.416, 8.448, 5.22], [10.062, 6.63, 12.561], [2.024, 6.709, 5.877], [6.22, 2.295, 5.614], [6.49, 9.203, 6.162], [7.465, 2.416, 7.931], [5.609, 8.139, 7.017], [10.237, 7.132, 9.965], [2.268, 9.375, 5.836], [1.437, 2.727, 9.786], [5.518, 10.246, 5.427], [4.58, 4.589, 23.664], [5.454, 1.04, 19.94], [7.065, 9.838, 21.896], [8.54, 2.838, 23.283], [4.35, 5.908, 19.631], [0.783, 0.303, 15.455], [0.471, 4.733, 20.073], [1.815, 2.835, 21.898], [4.583, 8.087, 23.661], [7.062, 2.839, 21.901], [9.787, 2.846, 21.696], [4.583, 1.088, 23.661], [0.614, 3.365, 17.658], [5.95, 4.589, 22.191], [4.54, 9.84, 21.704], [2.507, 8.903, 16.496], [5.01, 3.365, 17.85], [1.815, 6.335, 21.9], [2.14, 1.083, 23.711], [9.835, 1.09, 23.65], [4.674, 9.639, 14.846], [0.702, 4.585, 22.183], [2.562, 2.358, 14.478], [7.394, 8.089, 23.712], [2.14, 4.582, 23.713], [5.64, 9.136, 17.79], [0.624, 8.208, 20.009], [8.487, 0.679, 18.575], [2.85, -0.05, 15.375], [0.705, 8.084, 22.18], [4.536, 6.34, 21.705], [5.815, 4.363, 20.077], [5.685, 8.078, 20.058], [3.155, 4.26, 19.77], [5.141, 10.085, 12.936], [7.909, 8.38, 16.789], [7.092, 7.635, 18.52], [0.705, 1.084, 22.18], [7.396, 1.087, 23.711], [10.572, 5.383, 14.858], [0.482, 1.107, 20.023], [9.788, 9.971, 19.597], [1.291, 2.935, 19.457], [2.14, 8.086, 23.711], [8.61, 8.275, 19.637], [7.064, 6.338, 21.901], [1.818, 9.835, 21.895], [0.927, 4.993, 16.652], [5.814, 6.903, 15.295], [9.679, 8.836, 14.587], [9.833, 4.59, 23.657], [6.93, 4.239, 18.271], [9.835, 8.086, 23.652], [8.541, 6.336, 23.284], [4.535, 2.843, 21.706], [9.788, 6.339, 21.696], [7.393, 4.588, 23.714], [3.286, 2.834, 23.29], [8.541, 9.836, 23.281], [5.952, 1.087, 22.189], [9.791, 9.838, 21.696], [3.287, 9.834, 23.287], [3.781, 1.205, 16.48], [6.187, 8.718, 15.83], [3.166, 9.599, 19.215], [9.961, 6.434, 19.59], [3.287, 6.334, 23.29], [5.953, 8.088, 22.189], [1.908, 8.345, 18.245], [2.953, 1.888, 19.091], [8.232, 5.814, 18.881], [3.976, 3.141, 16.028], [10.309, 9.582, 12.112], [8.53, 10.232, 13.55], [3.04, 6.841, 18.626], [7.325, 3.338, 11.893], [6.958, 9.405, 13.882], [7.313, 2.174, 17.389], [3.008, 5.991, 12.613], [0.403, 8.289, 13.349], [4.861, 9.786, 19.496], [8.662, 0.586, 15.078], [5.378, 3.948, 14.899], [7.551, 4.839, 16.455], [8.346, 2.858, 19.184], [9.901, 10.034, 16.094], [2.772, 4.672, 16.336], [1.977, 8.502, 13.794], [8.024, 5.544, 13.834], [8.052, 1.896, 18.376], [3.697, 6.907, 12.619], [4.4, 2.748, 19.593], [10.574, 9.544, 17.778], [6.615, 5.269, 15.05], [5.78, 6.086, 18.194], [4.442, 7.805, 12.55]]}, "run_times": ["melt and quench of 2 cells with the learned potential PET-MAD, 64 runs (168 atoms): 2,254 to 6,858 s each on 4 vCPUs (AMD EPYC, Intel Xeon).", "r²SCAN relaxation, 124 runs (168 atoms): 97 to 1,110 s each on 16 vCPUs (AMD EPYC, Intel Xeon).", "HSE06 single point, 4 runs (168 atoms): 434 to 783 s each on 16 vCPUs (AMD EPYC, Intel Xeon)."]}